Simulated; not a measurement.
{"formula": "C7H10S2", "space_group": "Fdd2", "property": "relaxed structure and formation energy", "method": {"name": "r²SCAN+rVV10", "program": "dft", "known_error": "On molecular and organic crystals with hydrogen in our tests, none with a Hubbard U, it put 14 formation energies 0.1 eV per atom below their measured enthalpies, and made volumes 5% too small, on average. Its competing phases and elements may have used any of our builds. Put on one zero, their energies agreed within 0.13 meV per atom in nine of ten, but about one magnetic run in fifty ended in another state."}, "notes": ["The hull is built from a list of measured and predicted phases of these elements, in the same method. Most of those were relaxed by a learned potential and then loosely by DFT, which in a few left the potential's cell as it was.", "The formation energy leaves out zero-point energy, which matters with so much hydrogen.", "The cohesive energy is relative to free atoms, and not to free molecules.", "An organic compound can lie far above the hull and still keep, since its bonds change only over high barriers.", "The groups are judged by their atoms' distances, and leave out bonds to metals.", "A label such as C1 counts that element's sites, in the structure's order.", "The formation energy is relative to graphite, H₂ molecules and orthorhombic S₈.", "Our list of phases has no other structure of this formula, so none was compared.", "In a crystal of molecules, the gap in r²SCAN+rVV10 was typically 35 to 45% narrower than by G₀W₀ in our tests."], "structure": {"cell": {"a": 11.059, "b": 40.119, "c": 6.458}, "sites": [["C", "16b", 0.0436, 0.185, 0], ["C", "16b", 0.0609, 0.2144, 0.1416], ["C", "16b", 0.0516, 0.3404, 0.5526], ["C", "16b", 0.0659, 0.3245, 0.1636], ["C", "16b", 0.0764, 0.3147, 0.3883], ["C", "16b", 0.0956, 0.0353, 0.1941], ["C", "16b", 0.1024, 0.4247, 0.1132], ["H", "16b", 0.0032, 0.0422, 0.2349], ["H", "16b", 0.0368, 0.3659, 0.5036], ["H", "16b", 0.0441, 0.4057, 0.1823], ["H", "16b", 0.0734, 0.3025, 0.0644], ["H", "16b", 0.0474, 0.4464, 0.0732], ["H", "16b", 0.092, 0.2075, 0.2962], ["H", "16b", 0.0928, 0.0176, 0.0654], ["H", "16b", 0.0982, 0.3376, 0.6991], ["H", "16b", 0.125, 0.2319, 0.0715], ["H", "16b", 0.117, 0.0929, 0.8645], ["S", "16b", 0.0822, 0.1559, 0.6307], ["S", "16b", 0.087, 0.2657, 0.673]], "relaxed_in": "r²SCAN+rVV10", "before_relaxation": {"source": "a measured one from the Crystallography Open Database", "space_group": "Fdd2", "cell": {"a": 11.419, "b": 41.077, "c": 6.626}, "sites": [["C", "16b", 0.0377, 0.1846, 0], ["C", "16b", 0.0509, 0.2137, 0.1359], ["C", "16b", 0.0531, 0.3403, 0.5491], ["C", "16b", 0.0643, 0.3248, 0.1715], ["C", "16b", 0.0762, 0.3152, 0.3905], ["C", "16b", 0.0972, 0.0369, 0.1957], ["C", "16b", 0.1114, 0.4249, 0.1185], ["H", "16b", 0.017, 0.043, 0.2311], ["H", "16b", 0.034, 0.363, 0.5051], ["H", "16b", 0.052, 0.408, 0.1731], ["H", "16b", 0.067, 0.305, 0.0851], ["H", "16b", 0.075, 0.443, 0.0831], ["H", "16b", 0.076, 0.208, 0.2461], ["H", "16b", 0.099, 0.02, 0.0591], ["H", "16b", 0.1, 0.336, 0.6671], ["H", "16b", 0.108, 0.23, 0.0671], ["H", "16b", 0.122, 0.093, 0.8541], ["S", "16b", 0.0781, 0.1559, 0.644], ["S", "16b", 0.0936, 0.2688, 0.6713]]}}, "values": {"formation_energy_eV_per_atom": -0.033, "energy_above_hull_meV_per_atom": 137, "cohesive_energy_eV_per_atom": 4.43, "band_gap_eV": 3.7, "gap_is_direct": false, "least_direct_gap_eV": 3.79, "density_g_per_cm3": 1.47, "volume_Å3_per_atom": 9.43, "magnetic_order": "none", "covalent_groups_of_non_metals_per_formula_unit": {"C7H10S2": 1}, "dimensions_of_bonding": 0, "is_polar": true, "nearest_neighbours_Å": {"C–H": 1.08, "C–C": 1.5, "C–S": 1.83}, "neighbours": {"C1 and C5": "4 C at 1.50 to 1.51 Å", "C2, C4, C6 and C7": "2 H at 1.09 Å (109 to 110° apart), 1 C at 1.51 Å and 1 S at 1.83 Å (C–C–S 107°)", "C3": "2 H at 1.08 Å (115° apart) and 2 C at 1.50 Å (C–C–C 60°)", "H1, H2, H3, H4, H5, H6, H7, H8, H9 and H10": "1 C at 1.08 to 1.09 Å", "S1 and S2": "2 C at 1.83 Å (95° apart)"}, "lowest_mixture_of_other_formulas": [{"formula": "CH4", "space_group": "I-43m", "share_of_atoms": 0.658, "formation_energy_eV_per_atom": -0.258, "structure_is_from": "the Materials Project"}, {"formula": "C", "share_of_atoms": 0.237}, {"formula": "S", "share_of_atoms": 0.105}], "energy_above_that_mixture_meV_per_atom": 137}, "measured": ["Measured at an unlisted temperature: a = 11.419 Å, b = 41.077 Å and c = 6.626 Å (Marsh and Herbstein, Acta Crystallographica, Section B: Structural Science, 1988; COD 9011246). The relaxed volume is 7.8% smaller. In the measured cell, the relaxed fractional coordinates put every atom but H within 0.15 Å of its measured place, and every H within 0.40 Å. A measured place of H is often rough, above all where it was found with X-rays, which hardly see H and put it too near the atom that it is bonded to."], "notes_on_the_results": {"notes": ["DFT reaches this structure both by itself and after a learned potential has taken the relaxation's first steps. No distortion of lower symmetry was looked for, except any that an order of spins or orbitals brings, so the crystal may be unstable against one.", "Its volume ends 8% smaller than in the measured structure from which it began. The calculation leaves out thermal and zero-point expansion.", "The strongest bonds, judged by their lengths, form separate C₇H₁₀S₂ groups, and the shortest contact between those is H–H at 2.14 Å. Between atoms other than H it is C–C at 3.53 Å.", "No moments survive from a start with parallel spins.", "The band gap is indirect, from Γ to a point near k = (0.72, 0, 0). The least direct gap lies at a point near k = (0, 0, 0.18). Here k is in the reciprocal axes of the conventional cell."]}, "run_times": {"relaxation_and_ground_state": ["The learned potential PET-MAD, first guess at the structure, which DFT may not use (76 atoms): 30 s on 4 vCPUs (AMD EPYC).", "r²SCAN+rVV10 single point, 2 runs (76 atoms, 15 k-points, spin-polarised): 16 s each on 16 vCPUs (AMD EPYC).", "r²SCAN+rVV10 relaxation, 4 runs (76 atoms): from 13 s (9 k-points, 7 steps) to 42 s (15 k-points, 14 steps) on 16 vCPUs (AMD EPYC), summing to 1.8 min.", "r²SCAN+rVV10 single point with band energies, 2 runs (76 atoms, 15 k-points): 22 s (bands at 27 k-points) and 29 s (bands at 47 k-points) on 16 vCPUs (AMD EPYC).", "Together these used 52 vCPU-minutes."]}}